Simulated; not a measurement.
{"material": "amorphous SiO₂/largely crystalline HfO₂ with an oxide layer of 50% Ga and 50% In, at 10.9×10¹⁴ cations/cm²", "family": "thinner and thicker dipole layers between amorphous silica and largely crystalline hafnia", "design": {"dopant": "In", "codopant": "Ga", "share": 50, "cations": 12}, "added_cations_1e14_per_cm2": {"Ga": 5.44, "In": 5.44}, "method": "Learned potentials made this structure. NEP89 quenched the two films, and PET-MAD relaxed them, and then, with every mass set to 25 u, melted the middle of the stack at 5000 K, held it at 3200 K for 4.5 ps, cooled it to 1400 K in 9 ps and then to 100 K, and relaxed it. r²SCAN at 500 eV (PAW, Γ point, dipole correction) then relaxed it for up to 12 steps, towards 0.12 eV/Å. Atoms tagged 0 stayed where the potentials put them, and those tagged 2 moved as one body. The undoped stacks' and crystalline oxides' values were calculated beforehand in the DFT code, with the same PAW files. A threshold shift is the vacuum step of a blank, which is the same stack with a layer of HfO₂, less this stack's. The blank's layer has as many cations as this one. What HSE06 adds to the blank is taken from a blank with eight. No cell was tested for whether bonds still join the silica to the hafnia.", "check_against_measurements": "At this dose the method failed its check. With La, Al and Y, mean shifts from the blank were 0.37 V off, where predicting no shift gives 0.29, though the three came out in the measured order. From the stack with no layer, which wasn't the check's zero, they were 0.20 V off. The measured values were interpolated or scaled from other doses, and the other elements and quantities are unchecked at this one. No measured shift was compared for Ga. No measured shift was compared for In.", "limits": "There is no silicon channel, gate metal or fixed charge, and the layer was put at the interface by hand. The potentials have no explicit long-range electrostatics. PET-MAD's energies favour large dipoles more than r²SCAN's do, so it probably exaggerates differences between layers. The slab's free faces can set its gap. The melt's height is fixed by an assumed volume for each oxide, which the added thickness mostly repeats.", "note": "This is one small glass. Its step scatters from glass to glass by 0.6 to 1.2 V, depending on the layer, so only the mean of many is a prediction. A state's shares are as the DFT code divides it among the atoms, and another division would give other shares.", "zero_of_the_shifts": "The blank only adds HfO₂ to HfO₂, which should shift nothing, yet its vacuum step lies 0.41 ± 0.05 V from that of the stack with no layer, for an unknown cause. So the zero of these shifts is unsure by about that much, and those from the blank were mostly more negative than the measured ones. This layer's mean shift is negative from the blank and positive from the stack with no layer, so the calculation doesn't show which way it moves a threshold.", "threshold_shift_of_all_cells_V": {"mean": -0.045, "standard_error": 0.074, "cells": 126, "mean_from_the_stack_with_no_layer": 0.359}, "r2SCAN": {"vacuum_step_hafnia_less_silica_eV": -2.079, "slab_gap_eV": 3.242, "highest_filled_state_shares": {"O": 0.95, "Si": 0.0, "Hf": 0.05, "Ga": 0.0, "In": 0.0}, "lowest_empty_state_shares": {"O": 0.57, "Si": 0.03, "Hf": 0.05, "Ga": 0.14, "In": 0.22}, "threshold_shift_V": 0.008, "largest_force_left_eV_per_angstrom": 0.12, "dopants": {"Ga": {"effective_coordination_number": 3.96, "oxygen_bond_angstrom": 1.859, "share_of_its_oxygens_on_Si": 0.41, "share_of_its_oxygens_on_Hf": 0.47}, "In": {"effective_coordination_number": 4.76, "oxygen_bond_angstrom": 2.127, "share_of_its_oxygens_on_Si": 0.23, "share_of_its_oxygens_on_Hf": 0.73}}, "Si_O_Si_bridges": 42, "oxygens_on_one_Si": 12, "O_O_bonds": 0}, "structure_from_the_learned_potentials": {"cell_angstrom": [10.5, 10.5, 30.0], "elements": "O O O Si O O Si Si O O O O O O Si O O Si Si O O O Si O O Si Si Si Si O O O Si Si O O O O O O O O O Si O Si O O O O O O Si Si Si O Si O Si O Si O O Si O Si Si O O O O O O O Hf Hf O O O Hf O O O Hf O Hf Hf O O O O Hf O Hf O O Hf O Hf O Hf O O Hf O Hf O O O O O O Hf O O O O Hf Hf Hf O O O O O Hf O Hf O O O Hf Hf Hf O O Hf O Hf O O O O O Ga Ga O O O O O In O O O Ga In In Ga In O Ga O O In O O O O O Ga In O O", "tags": "010101000100110001111001111100000010100001110011001100111000000011110011212111122111122221111111211112222122122221112211222111121211211221221121111111111111111111111111111111", "positions_angstrom": [[1.491, 1.993, 8.819], [2.796, 4.005, 10.52], [9.067, 2.102, 5.313], [6.282, 9.363, 10.685], [9.126, 8.83, 7.471], [5.462, 3.845, 10.973], [10.117, 4.784, 8.195], [3.852, 3.66, 6.482], [1.049, 8.034, 7.538], [5.706, 8.56, 9.424], [8.272, 7.332, 5.47], [5.706, 0.946, 8.04], [7.181, 2.245, 9.67], [0.194, 10.233, 8.745], [5.2, 6.271, 7.097], [8.322, 10.027, 5.276], [3.523, 3.583, 8.042], [1.039, 0.66, 9.724], [4.015, 4.274, 11.582], [10.194, 3.638, 12.041], [9.994, 8.772, 12.483], [2.605, 4.09, 5.57], [10.39, 8.672, 8.473], [2.385, 10.282, 10.103], [9.49, 6.303, 11.796], [6.922, 3.147, 10.974], [7.825, 5.305, 15.034], [9.469, 4.776, 11.19], [1.323, 4.971, 5.944], [8.034, 4.657, 5.667], [4.728, 7.453, 6.091], [4.507, 6.543, 8.544], [7.152, 0.854, 8.791], [3.943, 8.838, 6.387], [3.458, 7.971, 10.539], [4.949, 4.838, 6.392], [10.229, 4.829, 9.765], [9.481, 3.463, 7.491], [6.614, 1.457, 5.594], [8.233, 0.871, 7.572], [0.058, 4.29, 5.205], [7.423, 10.25, 9.931], [4.246, 7.22, 17.632], [4.238, 8.002, 9.139], [1.112, 4.947, 7.573], [1.286, 8.006, 5.925], [0.265, 0.981, 11.101], [3.806, 1.814, 10.177], [4.82, 10.1, 5.96], [6.773, 6.34, 7.358], [7.921, 4.406, 10.939], [10.288, 7.922, 9.899], [9.26, 3.594, 5.874], [5.319, 1.043, 6.45], [2.847, 2.858, 9.329], [3.889, 5.855, 11.987], [3.552, 0.448, 11.02], [9.29, 6.03, 7.556], [9.034, 8.709, 5.846], [0.013, 8.662, 5.197], [8.076, 6.075, 6.474], [2.578, 8.879, 5.536], [1.52, 6.485, 5.448], [8.101, 0.973, 5.949], [6.806, 8.444, 11.85], [3.067, 7.241, 11.915], [10.462, 7.559, 11.472], [1.461, 7.087, 11.857], [3.565, 8.89, 7.966], [4.25, 2.17, 6.054], [5.051, 10.331, 11.249], [7.313, 2.25, 12.37], [6.923, 5.421, 24.097], [9.198, 10.178, 19.565], [4.211, 5.658, 24.197], [2.683, 6.995, 18.931], [1.507, 4.123, 20.644], [0.934, 5.704, 18.676], [9.801, 10.402, 16.362], [4.328, 1.755, 24.236], [8.235, 0.306, 24.238], [6.865, 5.77, 17.952], [9.118, 4.061, 19.538], [4.863, 9.008, 20.565], [8.777, 4.969, 16.38], [6.993, 7.348, 23.41], [1.429, 3.614, 22.627], [5.29, 7.371, 24.629], [0.009, 3.538, 24.216], [3.432, 4.988, 18.486], [6.177, 8.47, 19.135], [2.001, 3.572, 18.792], [5.879, 3.427, 17.947], [0.778, 9.054, 16.474], [8.367, 1.365, 21.846], [10.28, 1.771, 14.281], [9.586, 9.128, 24.032], [3.886, 9.788, 19.008], [5.02, 5.224, 17.224], [9.117, 7.288, 19.715], [9.971, 8.843, 20.756], [8.052, 8.106, 24.803], [8.338, 6.231, 22.265], [9.202, 5.158, 23.79], [5.718, 2.005, 22.803], [5.574, 2.028, 19.548], [2.742, 2.164, 23.154], [4.922, 5.445, 22.382], [6.175, 3.494, 20.722], [2.357, 5.07, 23.633], [3.006, 0.047, 24.396], [8.51, 9.062, 22.321], [6.413, 3.926, 22.648], [7.621, 1.94, 19.086], [9.762, 7.672, 16.92], [4.012, 5.828, 15.387], [10.285, 6.818, 24.276], [4.201, 8.985, 23.866], [5.101, 9.167, 17.442], [7.865, 3.782, 17.963], [4.659, 3.705, 24.711], [5.519, 0.066, 24.356], [8.046, 3.345, 23.695], [8.909, 2.318, 16.947], [0.888, 7.24, 20.92], [10.144, 5.626, 20.279], [6.983, 9.036, 16.703], [9.413, 1.85, 23.573], [3.407, 2.154, 19.262], [0.234, 0.4, 24.183], [3.442, 9.703, 22.073], [9.32, 1.59, 20.019], [6.855, 0.165, 22.73], [0.247, 1.831, 16.388], [1.512, 7.18, 15.72], [2.904, 7.398, 24.092], [1.715, 0.268, 22.663], [5.483, 0.737, 17.449], [1.321, 6.876, 22.884], [5.826, 8.819, 22.463], [0.328, 1.929, 22.023], [0.061, 5.187, 22.268], [0.863, 8.844, 22.999], [5.869, 0.382, 20.775], [4.593, 4.323, 14.521], [3.222, 7.395, 15.079], [6.287, 4.833, 15.396], [7.909, 6.865, 14.692], [3.658, 7.381, 20.532], [7.724, 10.297, 14.081], [0.554, 1.952, 18.905], [8.081, 8.381, 13.398], [6.83, 2.013, 15.274], [4.139, 3.357, 16.032], [8.373, 4.38, 13.873], [3.4, 10.029, 14.117], [7.905, 7.628, 17.984], [0.625, 0.2, 12.93], [9.172, 2.895, 13.318], [0.226, 5.77, 16.649], [3.916, 9.009, 15.695], [5.122, 1.846, 16.045], [1.551, 9.817, 14.566], [1.58, 8.609, 18.295], [7.819, 0.399, 16.239], [1.057, 10.208, 20.772], [4.002, 3.542, 13.038], [2.856, 0.426, 12.511], [3.432, 8.079, 13.29], [1.032, 3.704, 16.856], [6.494, 1.104, 13.652], [2.076, 0.308, 18.999], [4.786, 0.769, 14.414], [1.703, 0.51, 16.951]]}, "structure_after_r2SCAN": {"cell_angstrom": [10.5, 10.5, 30.0], "elements": "O O O Si O O Si Si O O O O O O Si O O Si Si O O O Si O O Si Si Si Si O O O Si Si O O O O O O O O O Si O Si O O O O O O Si Si Si O Si O Si O Si O O Si O Si Si O O O O O O O Hf Hf O O O Hf O O O Hf O Hf Hf O O O O Hf O Hf O O Hf O Hf O Hf O O Hf O Hf O O O O O O Hf O O O O Hf Hf Hf O O O O O Hf O Hf O O O Hf Hf Hf O O Hf O Hf O O O O O Ga Ga O O O O O In O O O Ga In In Ga In O Ga O O In O O O O O Ga In O O", "tags": "010101000100110001111001111100000010100001110011001100111000000011110011212111122111122221111111211112222122122221112211222111121211211221221121111111111111111111111111111111", "positions_angstrom": [[1.491, 1.993, 8.819], [2.734, 4.034, 10.465], [9.067, 2.102, 5.313], [6.236, 9.389, 10.678], [9.126, 8.83, 7.471], [5.421, 3.943, 10.839], [10.117, 4.784, 8.195], [3.852, 3.66, 6.482], [1.049, 8.034, 7.538], [5.69, 8.592, 9.405], [8.272, 7.332, 5.47], [5.706, 0.946, 8.04], [7.167, 2.28, 9.607], [0.2, 10.236, 8.691], [5.2, 6.271, 7.097], [8.322, 10.027, 5.276], [3.523, 3.583, 8.042], [1.01, 0.667, 9.682], [3.975, 4.309, 11.487], [10.132, 3.663, 12.015], [9.907, 8.798, 12.455], [2.605, 4.09, 5.57], [10.39, 8.672, 8.473], [2.355, 10.304, 10.084], [9.444, 6.32, 11.788], [6.871, 3.222, 10.868], [7.683, 5.354, 14.895], [9.434, 4.81, 11.156], [1.323, 4.971, 5.944], [8.034, 4.657, 5.667], [4.728, 7.453, 6.091], [4.507, 6.543, 8.544], [7.152, 0.854, 8.791], [3.943, 8.838, 6.387], [3.413, 7.979, 10.49], [4.949, 4.838, 6.392], [10.242, 4.867, 9.761], [9.481, 3.463, 7.491], [6.614, 1.457, 5.594], [8.233, 0.871, 7.572], [0.058, 4.29, 5.205], [7.398, 10.282, 9.966], [4.113, 7.297, 17.425], [4.236, 8.003, 9.122], [1.112, 4.947, 7.573], [1.286, 8.006, 5.925], [0.173, 1.01, 11.008], [3.796, 1.848, 10.154], [4.82, 10.1, 5.96], [6.773, 6.34, 7.358], [7.892, 4.458, 10.843], [10.25, 7.943, 9.897], [9.26, 3.594, 5.874], [5.319, 1.043, 6.45], [2.82, 2.87, 9.305], [3.811, 5.869, 11.963], [3.512, 0.49, 10.99], [9.29, 6.03, 7.556], [9.034, 8.709, 5.846], [0.013, 8.662, 5.197], [8.076, 6.075, 6.474], [2.578, 8.879, 5.536], [1.52, 6.485, 5.448], [8.101, 0.973, 5.949], [6.714, 8.448, 11.842], [3.009, 7.268, 11.86], [10.402, 7.582, 11.469], [1.406, 7.121, 11.843], [3.565, 8.89, 7.966], [4.25, 2.17, 6.054], [5.005, 10.361, 11.243], [7.209, 2.336, 12.283], [6.867, 5.481, 23.804], [9.125, 10.266, 19.28], [4.155, 5.718, 23.904], [2.546, 7.053, 18.731], [1.423, 4.196, 20.364], [0.797, 5.756, 18.415], [9.716, 10.476, 16.245], [4.272, 1.815, 23.944], [8.179, 0.366, 23.946], [6.74, 5.834, 17.766], [9.03, 4.073, 19.329], [4.786, 9.039, 20.309], [8.652, 5.047, 16.234], [6.936, 7.408, 23.118], [1.373, 3.674, 22.335], [5.233, 7.431, 24.337], [-0.047, 3.598, 23.924], [3.321, 5.073, 18.309], [6.091, 8.505, 18.887], [1.919, 3.642, 18.525], [5.744, 3.476, 17.726], [0.67, 9.108, 16.269], [8.305, 1.432, 21.556], [10.148, 1.809, 14.156], [9.529, 9.188, 23.74], [3.786, 9.823, 18.785], [4.902, 5.307, 17.05], [9.032, 7.358, 19.424], [9.903, 8.916, 20.428], [7.996, 8.166, 24.511], [8.282, 6.291, 21.973], [9.145, 5.218, 23.498], [5.662, 2.064, 22.511], [5.468, 2.068, 19.314], [2.686, 2.224, 22.862], [4.865, 5.505, 22.09], [6.157, 3.56, 20.437], [2.301, 5.13, 23.341], [2.95, 0.107, 24.104], [8.454, 9.121, 22.029], [6.357, 3.986, 22.356], [7.504, 1.962, 18.81], [9.649, 7.724, 16.627], [3.927, 5.889, 15.208], [10.228, 6.878, 23.984], [4.144, 9.044, 23.574], [5.012, 9.244, 17.228], [7.726, 3.846, 17.764], [4.602, 3.765, 24.419], [5.463, 0.125, 24.064], [7.99, 3.405, 23.402], [8.83, 2.42, 16.751], [0.809, 7.28, 20.626], [10.016, 5.687, 20.025], [6.885, 9.149, 16.465], [9.356, 1.91, 23.281], [3.314, 2.216, 19.037], [0.177, 0.46, 23.891], [3.383, 9.776, 21.794], [9.222, 1.684, 19.729], [6.799, 0.225, 22.438], [0.171, 1.9, 16.213], [1.431, 7.23, 15.544], [2.848, 7.458, 23.8], [1.658, 0.328, 22.37], [5.354, 0.812, 17.314], [1.265, 6.935, 22.592], [5.77, 8.879, 22.171], [0.271, 1.995, 21.731], [-0.002, 5.24, 21.99], [0.807, 8.904, 22.707], [5.786, 0.424, 20.516], [4.467, 4.356, 14.385], [3.138, 7.458, 14.947], [6.165, 4.831, 15.25], [7.678, 6.923, 14.602], [3.539, 7.436, 20.322], [7.673, 10.437, 13.929], [0.472, 2.012, 18.616], [7.992, 8.476, 13.384], [6.707, 2.107, 15.147], [3.963, 3.411, 15.887], [8.283, 4.458, 13.741], [3.296, 10.094, 14.001], [7.808, 7.682, 17.693], [0.495, 0.254, 12.83], [9.011, 2.919, 13.208], [0.124, 5.811, 16.388], [3.779, 9.088, 15.563], [5.007, 1.942, 15.924], [1.441, 9.826, 14.401], [1.427, 8.683, 18.112], [7.751, 0.524, 16.099], [0.99, 10.267, 20.497], [3.992, 3.508, 12.902], [2.773, 0.525, 12.449], [3.402, 8.151, 13.186], [0.959, 3.776, 16.606], [6.371, 1.179, 13.536], [2.005, 0.381, 18.741], [4.701, 0.808, 14.316], [1.66, 0.585, 16.697]]}, "run_times": ["melt and quench of 2 cells with the learned potential PET-MAD, 64 runs (174 atoms): 2,272 to 5,808 s each on 4 vCPUs (AMD EPYC, Intel Xeon).", "r²SCAN relaxation, 127 runs (174 atoms): 98 to 1,355 s each on 16 vCPUs (AMD EPYC, Intel Xeon).", "HSE06 single point, 4 runs (174 atoms): 565 to 763 s each on 16 vCPUs (AMD EPYC)."]}